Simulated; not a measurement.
{"formula": "MnSbSe2I", "space_group": "C2/m", "property": "infrared spectrum", "method": {"name": "r²SCAN+rVV10, from the harmonic vibrations at Γ and the Born charges, with those charges from Berry phases, and with the electronic permittivity in HSE06", "program": "dft", "known_error": "In our tests of r²SCAN on 200 measured infrared and Raman lines of 41 crystals, half of the frequencies were within 1.6% and nine in ten within 7%, soft ones worst, but no intensity was compared with a measurement; none of those tests was on a magnet."}, "notes": ["In our tests HSE06's electronic permittivity was 5% below the measured one in MnO, and 7 to 25% below PBEsol+U's in four oxides.", "By symmetry, the optical modes are 8Ag + 4Bg, seen in Raman spectra alone; and 5Au + 10Bu, seen in infrared spectra alone.", "Only a few kinds of bond are examined in naming a mode's motion, so it may also stretch others.", "The magnetic order has less symmetry than the atoms, and the modes are averaged over its domains, so any splitting that it causes is left out.", "The lines are at their harmonic, transverse frequencies. Stability away from Γ wasn't calculated. Intensities are areas, averaged over directions and for a mole of the formula as it's written. A relative one has the largest as 100, and is null where symmetry forbids the line. Brackets give the direction of the field that is absorbed. Only the main shares of the kinetic energy are given.", "The values leave out spin–orbit coupling.", "The remaining notes are on the crystal's structure and ground state.", "Without a U, the gap in r²SCAN+rVV10 of a compound with moments on an open d shell can be several times too narrow.", "With spin–orbit coupling a gap in r²SCAN+rVV10 is usually too narrow, so it needn't be nearer the real one than the gap without.", "r²SCAN+rVV10 can choose the wrong magnetic order, or give one to a crystal that really has none."], "caution": "The crystal's structure or ground state is in some doubt; see the notes after the results.", "structure": {"cell": {"a": 13.299, "b": 4.03, "c": 10.064, "beta": 91.69}, "sites": [["Mn", "2a", 0, 0, 0], ["Mn", "2c", 0, 0, 0.5], ["Sb", "4i", 0.2938, 0, 0.1849], ["Se", "4i", 0.072, 0, 0.7581], ["Se", "4i", 0.3626, 0, 0.9445], ["I", "4i", 0.3642, 0, 0.5745]], "relaxed_in": "r²SCAN+rVV10", "starting_structure": "a measured one from the Crystallography Open Database"}, "values": {"infrared_active_lines": 15, "strongest_line_cm-1": 112, "its_intensity_km_per_mol": 478, "total_intensity_km_per_mol": 1585, "highest_polar_longitudinal_frequency_cm-1": 231, "lines": [{"frequency_cm-1": 40, "symmetry": "Bg", "relative_intensity": null, "raman_active": true, "kinetic_energy": "Sb 84%, Se 16%"}, {"frequency_cm-1": 42, "symmetry": "Au (∥ b)", "relative_intensity": 10, "raman_active": false, "kinetic_energy": "I 50%, Sb 28%, Mn 16%"}, {"frequency_cm-1": 47, "symmetry": "Bu (⊥ b)", "relative_intensity": 5, "raman_active": false, "kinetic_energy": "I 61%"}, {"frequency_cm-1": 60, "symmetry": "Ag", "relative_intensity": null, "raman_active": true, "kinetic_energy": "I 65%, Sb 18%, Se 17%"}, {"frequency_cm-1": 63, "symmetry": "Bu (⊥ b)", "relative_intensity": 12, "raman_active": false, "kinetic_energy": "I 54%, Sb 29%"}, {"frequency_cm-1": 74, "symmetry": "Ag", "relative_intensity": null, "raman_active": true, "kinetic_energy": "Sb 50%, I 31%, Se 20%"}, {"frequency_cm-1": 76, "symmetry": "Au (∥ b)", "relative_intensity": 26, "raman_active": false, "kinetic_energy": "Se 40%, Sb 31%, Mn 27%"}, {"frequency_cm-1": 78, "symmetry": "Bu (⊥ b)", "relative_intensity": 3, "raman_active": false, "kinetic_energy": "Mn 37%, Se 37%"}, {"frequency_cm-1": 79, "symmetry": "Bg", "relative_intensity": null, "raman_active": true, "kinetic_energy": "I 99%"}, {"frequency_cm-1": 85, "symmetry": "Ag", "relative_intensity": null, "raman_active": true, "kinetic_energy": "Sb 60%, Se 38%"}, {"frequency_cm-1": 93, "symmetry": "Bu (⊥ b)", "relative_intensity": 38, "raman_active": false, "kinetic_energy": "Mn 47%, Se 44%", "motion": "stretches Mn–Se"}, {"frequency_cm-1": 110, "symmetry": "Bg", "relative_intensity": null, "raman_active": true, "kinetic_energy": "Se 99%"}, {"frequency_cm-1": 112, "symmetry": "Au (∥ b)", "relative_intensity": 100, "raman_active": false, "kinetic_energy": "Mn 56%, Se 38%", "motion": "stretches Mn–Se"}, {"frequency_cm-1": 114, "symmetry": "Ag", "relative_intensity": null, "raman_active": true, "kinetic_energy": "Se 51%, I 46%"}, {"frequency_cm-1": 119, "symmetry": "Bu (⊥ b)", "relative_intensity": 39, "raman_active": false, "kinetic_energy": "Mn 81%, Se 18%", "motion": "stretches Mn–Se"}, {"frequency_cm-1": 120, "symmetry": "Ag", "relative_intensity": null, "raman_active": true, "kinetic_energy": "I 55%, Se 42%"}, {"frequency_cm-1": 145, "symmetry": "Au (∥ b)", "relative_intensity": 27, "raman_active": false, "kinetic_energy": "Se 52%, Mn 37%"}, {"frequency_cm-1": 145, "symmetry": "Bg", "relative_intensity": null, "raman_active": true, "kinetic_energy": "Se 84%, Sb 16%", "motion": "stretches Sb–Se"}, {"frequency_cm-1": 149, "symmetry": "Au (∥ b)", "relative_intensity": 2, "raman_active": false, "kinetic_energy": "Mn 52%, Se 29%, I 16%"}, {"frequency_cm-1": 155, "symmetry": "Bu (⊥ b)", "relative_intensity": 10, "raman_active": false, "kinetic_energy": "Se 49%, Mn 44%", "motion": "stretches Mn–Se"}, {"frequency_cm-1": 162, "symmetry": "Ag", "relative_intensity": null, "raman_active": true, "kinetic_energy": "Se 97%"}, {"frequency_cm-1": 170, "symmetry": "Bu (⊥ b)", "relative_intensity": 19, "raman_active": false, "kinetic_energy": "Mn 83%, I 15%"}, {"frequency_cm-1": 181, "symmetry": "Bu (⊥ b)", "relative_intensity": 12, "raman_active": false, "kinetic_energy": "Se 62%, Sb 24%", "motion": "stretches Sb–Se and Mn–Se"}, {"frequency_cm-1": 191, "symmetry": "Ag", "relative_intensity": null, "raman_active": true, "kinetic_energy": "Se 68%, Sb 31%", "motion": "stretches Sb–Se"}, {"frequency_cm-1": 205, "symmetry": "Bu (⊥ b)", "relative_intensity": 19, "raman_active": false, "kinetic_energy": "Mn 49%, Se 38%", "motion": "stretches Mn–Se"}, {"frequency_cm-1": 209, "symmetry": "Ag", "relative_intensity": null, "raman_active": true, "kinetic_energy": "Se 67%, Sb 33%", "motion": "stretches Sb–Se"}, {"frequency_cm-1": 219, "symmetry": "Bu (⊥ b)", "relative_intensity": 8, "raman_active": false, "kinetic_energy": "Se 59%, Sb 36%", "motion": "stretches Sb–Se"}]}, "ground_state": {"method": "r²SCAN+rVV10", "program": "dft", "energy_above_hull_meV_per_atom": 0, "magnetic_order": "antiferromagnetic"}, "notes_on_the_results": {"notes": ["The Born charges, as means over directions and each element's atoms, are 2.92 for Mn, 4.04 for Sb, −2.55 for Se and −1.86 for I. A line's dipole needn't follow from the mean Born charges, since their principal values run from 1.25 to 4.36 for Mn, from 2.42 to 6.10 for Sb, from −3.86 to −1.50 for Se and from −2.17 to −1.47 for I.", "The remaining notes are on the crystal's structure and ground state.", "The ground state's band edges weren't searched for again with spin–orbit coupling, so its gap with that may be too wide."]}, "run_times": {"this_property": ["r²SCAN+rVV10 finite-difference Γ-point phonons with their ground state (20 atoms, 48 k-points, spin-polarised): 17 min on 16 vCPUs (Intel Xeon).", "r²SCAN+rVV10 single point with Berry-phase polarisation, 31 runs (20 atoms, 120 k-points, spin-polarised): 33 s to 5.2 min each on 16 vCPUs (Intel Xeon), summing to 79 min.", "HSE06 single point (20 atoms, 18 k-points, spin-polarised): 2.7 min on 16 vCPUs (Intel Xeon).", "HSE06 DFPT permittivity and Born charges with their ground state (20 atoms, 18 k-points, further k-points of its own for the field's response, spin-polarised): 77 min on 32 vCPUs (Intel Xeon).", "Together these used 67 vCPU-hours."]}}